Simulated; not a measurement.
{"formula": "YCrTiO6", "space_group": "Cc", "property": "band gap and magnetic moments under pressure", "method": {"name": "r²SCAN+U (U = 1 eV on Cr and 1.4 eV on Ti), from cells of slightly less and more volume with the shape and atoms relaxed, at 0 K", "program": "dft", "known_error": "In our tests of r²SCAN on nine mostly stiff crystals without moments, the gap's dE/d ln V was on average 1.0 eV from the measured one and its dE/dP 7 meV per GPa, though a soft crystal's error per GPa can be many times that, and those tests say nothing of a magnet's slopes."}, "notes": ["The remaining notes are on the crystal's structure and ground state.", "r²SCAN+U can choose the wrong magnetic order, or give one to a crystal that really has none.", "With a U, an order of the d orbitals can distort a crystal far more than it really does."], "caution": "Some of these results are doubtful; see the notes after them.", "values": {"gap_slope_with_pressure_meV_per_GPa": -3.4, "gap_slope_with_log_volume_eV": 0.5, "least_direct_gap_slope_with_log_volume_eV": 0.47, "log_moment_slope_with_log_volume": 0.73, "hydrostatic_bulk_modulus_GPa": 149}, "structure": {"cell": {"a": 5.006, "b": 8.667, "c": 9.716, "beta": 90.59}, "sites": [["Y", "4a", 0, 0.0046, 0], ["Cr", "4a", 0.0048, 0.3388, 0.2613], ["Ti", "4a", 0.0106, 0.326, 0.7272], ["O", "4a", 0.1518, 0.4982, 0.1383], ["O", "4a", 0.188, 0.1897, 0.1336], ["O", "4a", 0.2091, 0.1754, 0.6366], ["O", "4a", 0.3295, 0.3168, 0.354], ["O", "4a", 0.351, 0.3166, 0.8502], ["O", "4a", 0.386, 0.0101, 0.8541]], "relaxed_in": "r²SCAN+U (U = 1 eV on Cr and 1.4 eV on Ti)", "starting_structure": "a calculated one from the Open Quantum Materials Database"}, "ground_state": {"method": "r²SCAN+U", "program": "dft", "energy_above_hull_meV_per_atom": 106, "band_gap_eV": 0.77, "magnetic_order": "ferromagnetic"}, "notes_on_the_results": {"notes": ["With 2% less and more volume (steps of 0.02 in ln V), and the shape and atoms relaxed, in the same magnetic order, the pressure changes by +3.12 and −2.82 GPa, which is a bulk modulus of 149 GPa. Each 1% of volume changes a by 0.23%, b by 0.24% and c by 0.52%, and the angles too.", "The r²SCAN+U gap changes by −9 meV when squeezed and by +11 meV when stretched, so dE/d ln V is 0.50 eV and dE/dP is −3.4 meV per GPa.", "The least direct gap changes by −9 meV when squeezed and by +10 meV when stretched, so its dE/d ln V is 0.47 eV and its dE/dP is −3.2 meV per GPa.", "The integral of the spin density's size, which is 0.18 μB per atom, changes by −1.53% when squeezed and by +1.39% when stretched, so d ln m/d ln V is 0.73. The net moment doesn't change.", "A slope of under 1 eV in the volume is within the method's error, so even its sign is unsure.", "The remaining notes are on the crystal's structure and ground state.", "The crystal's relaxation began in space group P-31c with 18 atoms in the primitive cell, and didn't keep that symmetry.", "In our tests on oxides of tetravalent or pentavalent Cr, so narrow a gap in r²SCAN with a U was typically a quarter of HSE06's. So it may be several times too narrow, though the only one that we could set against measurement was too wide."]}, "run_times": {"this_property": ["r²SCAN+U relaxation in a fixed cell, 7 runs (18 atoms, 180 k-points, spin-polarised): from 32 s (1 step) to 2.2 min (8 steps) on 16 vCPUs (AMD EPYC), summing to 9.5 min.", "r²SCAN+U single point with band energies, 3 runs (18 atoms, 180 k-points, spin-polarised): from 30 s (bands at 62 k-points) to 37 s (bands at 61 k-points) on 16 vCPUs (AMD EPYC), summing to 1.7 min.", "Together these used 3.0 vCPU-hours."]}}